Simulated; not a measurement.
{"formula": "Pt", "space_group": "Fm-3m", "property": "the elastic constants, and the bulk, shear and Young's moduli", "method": {"name": "small strains, starting from the crystal as relaxed in AM05", "program": "VASP 6.6.1", "run_in": "AM05", "as_run": ["VASP strained the relaxed crystal, in AM05."], "in_general": "The cell is strained slightly along each independent direction, its atoms are relaxed, and the elastic constants are read from the stresses, in the ground state's own method and magnetic order. The moduli are Hill's means for a dense polycrystal at 0 K. They say how a perfect crystal gives at first, and nothing of when it yields or breaks. Our DFT code, VASP or ABINIT gives the forces and stresses, and our own scripts fit the constants to them. Outside our DFT code they also relax the atoms, and they correct VASP's stress for its cutoff."}, "notes": ["VASP strained the relaxed crystal, in AM05."], "structure": {"cell": {"a": 3.908}, "sites": [["Pt", "4a", 0, 0, 0]], "relaxed_in": "AM05", "starting_structure": "a measured one from the Crystallography Open Database"}, "values": {"bulk_modulus_in_GPa": 290, "shear_modulus_in_GPa": 66, "Young's_modulus_in_GPa": 183}, "notes_on_the_results": {"notes": ["Elastic constants in GPa (atoms relaxed under strains of about 2%): C₁₁ = 360, C₁₂ = 256, C₄₄ = 76.6.", "A polycrystal, by Hill's mean: bulk modulus 290 GPa, shear modulus 65.7 GPa, Young's modulus 183 GPa, Poisson's ratio 0.39."]}, "run_times": {"this_calculation": ["The learned potential PET-OMat, finite-difference Hessian to precondition DFT's relaxation, 2 runs (1 atom): 1 s each on 4 vCPUs (AMD EPYC).", "VASP, AM05 relaxation in a fixed cell for the elastic constants, 2 runs (1 atom, 29×29×29 k-mesh, 1 step): 68 to 81 s each on 16 vCPUs.", "Together these used 40 vCPU-minutes."]}}